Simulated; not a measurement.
{"formula": "Zr3Ti2Co3", "space_group": "Cmcm", "property": "plasma frequency and Fermi velocity", "method": {"name": "r²SCAN", "program": "The DFT code and BoltzTraP2 26.3.1", "known_error": "In our tests on 28 metals, its plasma frequencies missed the measured ones by 13% in the median and were mostly too high, most of all in the magnets Fe and FeSn, at 1.7 and 2.6 times the measured."}, "notes": ["BoltzTraP2 interpolated the bands from 980 irreducible k-points. The sums over the Fermi surface are at 300 K, without spin–orbit coupling. The plasma frequency is Drude's, unscreened. All electrons are taken to have one mean free path λ, which isn't calculated. Correlations that make electrons heavier are left out.", "These are the figures of the magnetic order that is given, and can change much with that order.", "The remaining notes are on the crystal's structure and ground state.", "r²SCAN puts the magnetic metals Cr, Fe and Co too low in energy beside many of their compounds, so one that has been made can seem unstable, most of all where that element is among its competing phases.", "r²SCAN can give a metal moments that are too large, or that the real one lacks, and can choose the wrong order."], "values": {"plasma_frequency_eV": 2.56, "rms_fermi_velocity_1e5_m_per_s": 2.14, "resistivity_times_mean_free_path_1e-16_ohm_m2": 17.2, "lowest_plasma_frequency_eV": 1.49, "highest_plasma_frequency_eV": 3.58, "resistivity_times_mean_free_path_along_best_axis_1e-16_ohm_m2": 9.41, "resistivity_times_mean_free_path_along_worst_axis_1e-16_ohm_m2": 46.0}, "structure": {"cell": {"a": 3.338, "b": 11.138, "c": 14.259}, "sites": [["Zr", "4c", 0, 0.157, 0.25], ["Zr", "8f", 0, 0.4539, 0.1284], ["Ti", "8f", 0, 0.2717, 0.5816], ["Co", "4c", 0, 0.8485, 0.25], ["Co", "8f", 0, 0.0985, 0.0342]], "relaxed_in": "r²SCAN", "starting_structure": "a calculated one from the Alexandria database"}, "ground_state": {"method": "r²SCAN", "program": "dft", "energy_above_hull_meV_per_atom": 97, "magnetic_order": "antiferromagnetic"}, "notes_on_the_results": {"notes": ["The plasma frequency is 3.58 eV along a, 2.16 along b and 1.49 along c, with a root mean square of 2.56. On their own k-mesh, these sums have 0.91 states per eV and atom at the Fermi level.", "The resistivity times λ is 9.41 × 10⁻¹⁶ Ω m² along a, 21.8 along b and 46.0 along c, with a harmonic mean of 17.2."]}, "run_times": {"this_property": ["r²SCAN single point with band energies, 10 runs (16 atoms, 384 k-points, spin-polarised): from 80 s (bands at 72 k-points) to 3.1 min (bands at 320 k-points) on 16 vCPUs, summing to 22 min.", "BoltzTraP2, band interpolation and Boltzmann transport, 4 runs (16 atoms, 24 bands): from 4 s (72 irreducible k-points) to 10 s (980 irreducible k-points) on 4 vCPUs (AMD EPYC), summing to 25 s.", "Together these used 6.0 vCPU-hours."]}}